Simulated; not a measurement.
{"formula": "InGa", "space_group": "Pmmm", "property": "relaxed structure and formation energy", "method": {"name": "r²SCAN", "program": "dft", "known_error": "On alloys and other crystals with few anions or none in our tests, it missed measured formation enthalpies by 0.05 eV per atom and volumes by 1.5% on average. Its competing phases and elements may have used any of our builds. Put on one zero, their energies agreed within 0.13 meV per atom in nine of ten, but about one magnetic run in fifty ended in another state."}, "notes": ["A learned potential took the relaxation's first steps, and DFT finished it. No distortion of lower symmetry was looked for, except any that an order of spins or orbitals brings, so the crystal may be unstable against one.", "The hull is built from a list of measured and predicted phases of these elements, in the same method. Most of those were relaxed by a learned potential and then loosely by DFT, which in a few left the potential's cell as it was.", "The states at the Fermi level are averaged over about 0.1 eV.", "The formation energy is relative to tetragonal In and α-Ga."], "caution": "Some of these results are doubtful; see the notes after them.", "values": {"formation_energy_eV_per_atom": 0.105, "energy_above_hull_meV_per_atom": 105, "cohesive_energy_eV_per_atom": 2.51, "band_gap_eV": 0.0, "states_at_fermi_level_per_eV_per_atom": 0.39, "unenhanced_sommerfeld_coefficient_mJ_per_K2_per_mol_of_atoms": 0.92, "density_g_per_cm3": 6.92, "volume_Å3_per_atom": 22.14, "magnetic_order": "none", "dimensions_of_bonding": 3, "is_polar": false, "nearest_neighbours_Å": {"In–Ga": 3.11}, "neighbours": {"In": "8 Ga at 3.11 Å and 4 In (2 at 3.19 and 2 at 3.29 Å) [cuboctahedron]", "Ga": "8 In at 3.11 Å and 4 Ga (2 at 3.19 and 2 at 3.29 Å) [cuboctahedron]"}, "lowest_mixture_of_other_formulas": [{"formula": "Ga", "share_of_atoms": 0.5}, {"formula": "In", "share_of_atoms": 0.5}], "energy_above_that_mixture_meV_per_atom": 105}, "structure": {"cell": {"a": 3.194, "b": 3.291, "c": 4.213}, "sites": [["In", "1a", 0, 0, 0], ["Ga", "1h", 0.5, 0.5, 0.5]], "relaxed_in": "r²SCAN", "before_relaxation": {"source": "a calculated one from the Alexandria database", "space_group": "Pmmm", "cell": {"a": 3.249, "b": 3.352, "c": 4.221}, "sites": [["In", "1a", 0, 0, 0], ["Ga", "1h", 0.5, 0.5, 0.5]]}}, "notes_on_the_results": {"notes": ["The crystal's structure is within 0.1 Å of space group P4/mmm.", "Another structure of this formula, one from Alexandria in space group P2_1/m, lies 44 meV per atom below the crystal. That structure has a formation energy of 0.061 eV per atom and 22.4 Å³ per atom, and is listed with 4 atoms in its primitive cell. On its own mesh of k-points, that structure's gap is zero in r²SCAN.", "No moments survive from a start with parallel spins."]}, "run_times": {"relaxation_and_ground_state": ["The learned potential PET-MAD, first guess at the structure, which DFT may not use (2 atoms): 15 s on 4 vCPUs (Intel Xeon).", "r²SCAN single point, 3 runs (2 atoms): from 7 s (200 k-points, spin-polarised) to 14 s (1,134 k-points, spin-polarised, light settings) on 4 vCPUs (Intel Xeon), summing to 30 s.", "r²SCAN relaxation (2 atoms, 1,936 k-points, 17 steps): 48 s on 4 vCPUs (Intel Xeon).", "r²SCAN relaxation (2 atoms, 4,620 k-points, 8 steps): 19 s on 16 vCPUs (Intel Xeon).", "r²SCAN single point with band energies (2 atoms, 972 k-points, bands at 698 k-points): 13 s on 4 vCPUs (Intel Xeon).", "Together these used 12 vCPU-minutes."]}}